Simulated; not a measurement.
{"formula": "V4O7F5", "space_group": "P1", "property": "effective masses", "method": {"name": "r²SCAN+U without spin–orbit coupling or phonons, as the bare bands' conductivity masses, averaged over each edge's carriers at 300 K", "program": "The DFT code and BoltzTraP2 26.3.1"}, "notes": ["A carrier's mass is the harmonic mean over directions.", "The distance to the next band is the least at one k-point, among the states within 0.1 eV of the edge.", "The moments are held in their order, which a real crystal may have lost at 300 K. Another order, even of nearly the same energy, can halve or double a heavy mass.", "Values are capped at 50 mₑ. A heavier mass is only rough, and the interpolation's noise can make it far too light.", "These masses can depend strongly on the U, and with the same U two codes differed by a quarter in one of our tests. Real carriers in such a crystal may hop as small polarons, which are left out.", "The remaining notes are on the crystal's structure and ground state.", "r²SCAN+U can choose the wrong magnetic order, or give one to a crystal that really has none.", "A U can give moments to a compound with one d electron that really has none, as it does the metal SrVO₃, and VO₂, whose ions really pair."], "caution": "Some of these results are doubtful; see the notes after them.", "values": {"electron_mass_mₑ": 2.9, "electron_masses_by_direction_mₑ": {"along b": 0.97, "at 16° from [10−1]": "over 50", "at 19° from [111]": "over 50"}, "electron_density_of_states_mass_mₑ": 6.8, "effective_density_of_conduction_states_at_300_K_per_cm3": 4.5e+20, "distance_to_the_next_conduction_band_of_its_spin_eV": 0.05, "hole_mass_mₑ": "over 50", "hole_masses_by_direction_mₑ": {"at 4° from a": "over 50", "at 30° from [011]": "over 50", "at 15° from [11−1]": "over 50"}, "hole_density_of_states_mass_mₑ": 25, "effective_density_of_valence_states_at_300_K_per_cm3": 3.1e+21, "distance_to_the_next_valence_band_of_its_spin_eV": 1.46}, "structure": {"cell": {"a": 5.078, "b": 5.23, "c": 8.812, "alpha": 105.98, "beta": 90.01, "gamma": 118.62}, "sites": [["V", "1a", 0, 0, 0], ["V", "1a", 0.2097, 0.4988, 0.7867], ["V", "1a", 0.4952, -0.0051, 0.5065], ["V", "1a", 0.7622, 0.5656, 0.2662], ["O", "1a", 0.1875, 0.8014, 0.3729], ["O", "1a", 0.198, 0.8123, 0.9438], ["O", "1a", 0.2257, 0.3126, 0.9126], ["O", "1a", 0.6768, 0.8032, 0.4516], ["O", "1a", 0.7022, 0.8022, 0.866], ["O", "1a", 0.8124, 0.7839, 0.1544], ["O", "1a", 0.8583, 0.3066, 0.7039], ["F", "1a", 0.3155, 0.8264, 0.6638], ["F", "1a", 0.3424, 0.2872, 0.204], ["F", "1a", 0.3559, 0.3251, 0.6185], ["F", "1a", 0.7217, 0.3029, 0.4158], ["F", "1a", 0.845, 0.2766, 0.1199]], "relaxed_in": "r²SCAN+U (U = 1 eV on V)", "starting_structure": "a calculated one from the Alexandria database"}, "ground_state": {"method": "r²SCAN+U", "program": "dft", "energy_above_hull_meV_per_atom": 7, "magnetic_order": "antiferromagnetic"}, "notes_on_the_results": {"notes": ["Electrons: 0.97 mₑ along b, 85 at 16° from [10−1] and 420 at 19° from [111], with a harmonic mean of 2.87. Their density-of-states mass, with all bands and valleys, is 6.81 mₑ. At the edge's own wavevector, the next band of its spin lies 0.08 eV higher. Among the states within 0.1 eV of the edge, that vertical distance falls to about 0.05 eV.", "Holes: 51 mₑ at 4° from a, 330 at 30° from [011] and 2500 at 15° from [11−1], with a harmonic mean of 130. Their density-of-states mass, with all bands and valleys, is 25.0 mₑ. At the edge's own wavevector, the next band of its spin lies 1.66 eV lower. Among the states within 0.1 eV of the edge, that vertical distance falls to about 1.46 eV.", "The gap of these bands, 0.91 eV, is well under HSE06's, 2.31, but HSE06 can overstate the gaps of such compounds, so either may be the nearer.", "The magnetic cell is twice as large as the crystal's primitive cell. That folds the bands, so the next band can be the same one, brought from another wavevector."], "on_the_method": {"known_error": "We have no test on magnets or on bands as narrow as its holes', whose masses depend strongly on the functional and the U, and whose real carriers often hop as small polarons."}}, "run_times": {"this_property": ["r²SCAN+U single point with band energies, 6 runs (32 atoms, 112 k-points, spin-polarised): from 40 s (bands at 1 k-point) to 3.7 min (bands at 320 k-points) on 16 vCPUs (AMD EPYC), summing to 15 min.", "BoltzTraP2, band interpolation and Boltzmann transport (32 atoms, 6 bands, 537 irreducible k-points): 7 s on 4 vCPUs (AMD EPYC).", "Together these used 3.9 vCPU-hours."]}}